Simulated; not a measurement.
{"formula": "Zr5Co4Pt", "space_group": "P4/mmm", "property": "magnetic moments under pressure", "method": {"name": "r²SCAN, from cells of slightly less and more volume with the shape and atoms relaxed, at 0 K", "program": "dft", "known_error": "In our tests of r²SCAN on three strongly magnetic metals, the net moment's fall with pressure was within 12% of the measured one in two of them, but three times too small in YFe₂, and in 29 crystals whose d ln m/d ln V was 1 or more, another meta-GGA found no magnetic order in half, and typically differed by a factor of two in the rest."}, "notes": ["The values leave out spin–orbit coupling.", "The remaining notes are on the crystal's structure and ground state.", "r²SCAN puts the magnetic metals Cr, Fe and Co too low in energy beside many of their compounds, so one that has been made can seem unstable, most of all where that element is among its competing phases.", "r²SCAN can give a metal moments that are too large, or that the real one lacks, and can choose the wrong order."], "caution": "The crystal's structure or ground state is in some doubt; see the notes after the results.", "values": {"log_moment_slope_with_log_volume": 1.67, "hydrostatic_bulk_modulus_GPa": 139}, "structure": {"cell": {"a": 3.239, "c": 16.203}, "sites": [["Zr", "1a", 0, 0, 0], ["Zr", "2g", 0, 0, 0.1963], ["Zr", "2g", 0, 0, 0.3931], ["Co", "2h", 0.5, 0.5, 0.0981], ["Co", "2h", 0.5, 0.5, 0.295], ["Pt", "1d", 0.5, 0.5, 0.5]], "relaxed_in": "r²SCAN", "starting_structure": "a guess, made by putting other elements into a known structure and scaling its cell"}, "ground_state": {"method": "r²SCAN", "program": "dft", "energy_above_hull_meV_per_atom": 45, "magnetic_order": "antiferromagnetic", "kind_of_order_is_decided_in_this_method": false}, "notes_on_the_results": {"notes": ["With 2% less and more volume (steps of 0.02 in ln V), and the shape and atoms relaxed, in the same magnetic order, the pressure changes by +2.91 and −2.67 GPa, which is a bulk modulus of 139 GPa. Each 1% of volume changes a by 0.35% and c by 0.30%.", "The integral of the spin density's size, which is 0.83 μB per atom, changes by −3.27% when squeezed and by +3.39% when stretched, so d ln m/d ln V is 1.67.", "The remaining notes are on the crystal's structure and ground state.", "The magnetic order is undecided, since the lowest states are too close to rank with confidence."]}, "run_times": {"this_property": ["r²SCAN relaxation in a fixed cell, 7 runs (20 atoms, 242 k-points, spin-polarised): from 52 s (2 steps) to 85 s (4 steps) on 16 vCPUs, summing to 7.2 min."]}}